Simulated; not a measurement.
{"formula": "InAs", "space_group": "F-43m", "property": "the band gap in the modified Becke–Johnson potential, a semilocal stand-in for a hybrid", "method": {"name": "the mBJ potential, starting from the crystal as relaxed in r²SCAN+rVV10", "program": "VASP 6.6.1", "run_in": "mBJ", "in_general": "Tran and Blaha's potential (2009) is made for gaps. It is self-consistent on the ground state's structure and magnetic order, without spin–orbit coupling. In our tests against measured gaps, it erred by 0.2 eV without bias for 29 common s–p semiconductors, where r²SCAN was 0.55 too low. mBJ averaged 0.7 too low for wide-gap insulators, 0.4 for empty d shells and 1.3 for copper(I). Open d shells can be far off. VASP gives the potential and its levels, and our own scripts find the band edges.", "caveats": ["The authors of mBJ fitted its two parameters to the measured band gaps of 23 solids, and this crystal may have been among them."]}, "values": {"band_gap_in_mBJ_in_eV": 0.56, "excess_of_the_least_direct_gap_over_the_band_gap_in_mBJ_in_eV": 0}, "structure": {"cell": {"a": 6.083}, "sites": [["In", "4a", 0, 0, 0], ["As", "4c", 0.25, 0.25, 0.25]], "relaxed_in": "r²SCAN+rVV10", "starting_structure": "a measured one from the Crystallography Open Database"}, "notes_on_the_results": {"notes": ["Band gap in mBJ, by VASP, on the structure that r²SCAN+rVV10 gave: 0.56 eV, direct, at Γ.", "The potential's strength c, which follows from the cell's mean of |∇ρ|/ρ, is 1.23. Becke and Johnson's own potential has c = 1.", "Band gap in r²SCAN+rVV10 itself, by our DFT code in the ground state: 0.13 eV, direct, at Γ."]}, "run_times": {"this_calculation": ["VASP, mBJ ground state and band-edge search (2 atoms, 7×7×7 k-mesh): 30 s on 16 vCPUs (AMD EPYC)."]}}